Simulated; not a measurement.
{"formula": "V4MoCr3", "space_group": "Pmmm", "property": "orbital make-up of the electronic states", "method": {"name": "r²SCAN, with Löwdin's projections of the states", "program": "our DFT code", "known_error": "In our tests on 61 crystals, our DFT code and VASP agreed within 0.05 eV on a centre and 1 point on a share nine times in ten, but another choice of orbitals often changes a share by 10 to 60% of itself, and typically moves a centre by 0.1 eV, or by 0.3 for an early metal's d and 0.7 for a metal's p."}, "notes": ["Our DFT code projects the states on free atoms' orbitals, made orthogonal by Löwdin's method, and our own script averages over energy, so counts and shares are approximate.", "A shell's centre is the mean energy of the middle 80% of its filled states, over all its element's atoms, and its marks are the means around their 10% and 90% points. Its count includes its share of the bonds, so a formally empty shell has one too.", "Energies are from the Fermi level, and states are counted down to −17 eV. A shell may have gaps between its marks, so its centre is a mean and needn't be a level. Weight in a distant band can pull a mark far out, and the centre too.", "Densities of states are of both spins, and are converged to about 5%, except beside narrow peaks and in dips. Those at the Fermi level are averaged over about 0.1 eV, so beside a steep edge they take in its tail.", "The rest of the states lies in shells that aren't named, such as most elements' outer s, or in no orbital, as between the atoms. Most metals' empty p shells aren't projected on, so their neighbours' counts and shares take in part of that weight.", "The remaining notes are on the crystal's structure and ground state.", "r²SCAN puts the magnetic metals Cr, Fe and Co too low in energy beside many of their compounds, so one that has been made can seem unstable, most of all where that element is among its competing phases.", "r²SCAN can give a metal moments that are too large, or that the real one lacks, and can choose the wrong order."], "structure": {"cell": {"a": 2.97, "b": 4.187, "c": 8.454}, "sites": [["V", "1a", 0, 0, 0], ["V", "1c", 0, 0, 0.5], ["V", "2r", 0, 0.5, 0.2582], ["Mo", "1f", 0.5, 0.5, 0], ["Cr", "1h", 0.5, 0.5, 0.5], ["Cr", "2s", 0.5, 0, 0.2578]], "relaxed_in": "r²SCAN", "starting_structure": "a calculated one from the Alexandria database"}, "values": {"filled_shells": {"V 3d": {"electrons_per_atom": 3.9, "centre_eV": -1.61, "lower_mark_eV": -3.3, "upper_mark_eV": -0.4}, "Mo 4d": {"electrons_per_atom": 5.5, "centre_eV": -2.24, "lower_mark_eV": -3.8, "upper_mark_eV": -0.6}, "Cr 3d": {"electrons_per_atom": 5.2, "centre_eV": -1.63, "lower_mark_eV": -3.2, "upper_mark_eV": -0.4}}, "states_at_the_fermi_level_per_eV_per_atom": 0.96, "mean_states_per_eV_per_atom_in_ranges_from_the_fermi_level": {"−1.5 to 0 eV": 1.58, "−0.3 to 0 eV": 1.15, "0 to 0.3 eV": 0.8, "0 to 1.5 eV": 0.52}, "shares_at_the_fermi_level_percent": {"V 3d": 44, "Cr 3d": 33, "Mo 4d": 9, "the rest": 14}, "states_at_the_fermi_level_per_eV_per_atom_of_its_element": {"V 3d": 0.85, "Mo 4d": 0.7, "Cr 3d": 0.84}}, "ground_state": {"method": "r²SCAN", "program": "our DFT code", "energy_above_hull_meV_per_atom": 56, "magnetic_order": "ferrimagnetic"}, "notes_on_the_results": {"notes": ["Within 1.5 eV of the Fermi level the density of states, per eV and atom and averaged over about 0.1 eV, is highest (1.91) at −0.95 eV. Within 1.5 eV of the Fermi level it is lowest (0.33) at +1.10 eV."]}, "run_times": {"this_property": ["Our DFT code, r²SCAN single point with density of states (8 atoms, 540 k-points, 2,816-point k-mesh for the density of states, spin-polarised): 61 s on 16 vCPUs (AMD EPYC)."]}}